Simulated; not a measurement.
{"formula": "TlYbS2", "space_group": "R-3m", "property": "Bader charges", "method": {"name": "r²SCAN, with Bader's analysis of the density", "program": "our DFT code", "known_error": "In our tests on over 100 crystals, our DFT code's and VASP's mean charges of an element differed by 0.01 e in the median, and by about 0.3 e at most, in perchlorates, where our DFT code's match a calculation with all the electrons."}, "notes": ["A Bader charge is not an oxidation state: in a salt it's usually smaller, and in an alloy it also counts how the atoms share the space.", "Our own script averages the atoms' charges, and gives any maximum of the density on a bond between two like atoms of a non-metal or metalloid to those atoms.", "The values leave out spin–orbit coupling.", "The remaining notes are on the crystal's structure and ground state.", "r²SCAN binds trivalent Yb too weakly, by about 0.6 eV for each Yb atom beyond its usual error, and divalent YbCl₂ by 0.4, in our tests against measurement. It also puts Yb's filled 4f levels too high, which narrows the gap of a compound of divalent Yb or closes it.", "Beside the open 4f shell of trivalent Ce, Eu or Yb, the gap in r²SCAN usually opens at the 4f levels, and was 4 to 8 times too narrow in our tests on five oxides.", "r²SCAN can choose the wrong magnetic order, or give one to a crystal that really has none."], "structure": {"cell": {"a": 4.004, "c": 21.864}, "sites": [["Tl", "3a", 0, 0, 0], ["Yb", "3b", 0, 0, 0.5], ["S", "6c", 0, 0, 0.2325]], "relaxed_in": "r²SCAN", "starting_structure": "a calculated one from the Materials Project"}, "values": {"mean_charges_e": {"Tl": 0.63, "Yb": 1.84, "S": -1.23}, "mean_basin_volumes_Å3": {"Tl": 29.0, "Yb": 14.6, "S": 28.8}}, "ground_state": {"method": "r²SCAN", "program": "our DFT code", "energy_above_hull_meV_per_atom": 8, "magnetic_order": "antiferromagnetic"}, "run_times": {"this_property": ["Our DFT code, r²SCAN single point with Bader charges (8 atoms, 1,568 k-points, spin-polarised): 1.7 min on 16 vCPUs (AMD EPYC)."]}}